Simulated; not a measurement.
{"formula": "TeCl4", "space_group": "C2/c", "property": "electric field gradients and quadrupole couplings", "method": {"name": "r²SCAN+rVV10", "program": "dft", "known_error": "In our tests on 74 crystals, 83 quadrupole couplings of various elements lay typically 10% from the measured ones, and within 25% four times in five, though small ones can be far off."}, "notes": ["The gradients are for atoms at rest. Vzz is the tensor's principal value of largest size. A coupling is the size of eQVzz/h, for the isotope's tabulated quadrupole moment Q (Stone, IAEA, INDC(NDS)-0833, 2021). A site's number counts its element's sites in the structure's order.", "Spin–orbit coupling is left out, which can move the gradients at and beside Te. In our tests it moved some heavy elements' by next to nothing, and Bi's in Bi₂Se₃ by over half.", "The remaining notes are on the crystal's structure and ground state.", "In a crystal of molecules, the gap in r²SCAN+rVV10 was typically 35 to 45% narrower than by G₀W₀ in our tests.", "With spin–orbit coupling a gap in r²SCAN+rVV10 is usually too narrow, so it needn't be nearer the real one than the gap without."], "caution": "The crystal's structure or ground state is in some doubt; see the notes after the results.", "values": {"sites": {"Te1": {"Vzz_1e21_V_per_m2": -21.1, "asymmetry": 0.0}, "Te2": {"Vzz_1e21_V_per_m2": -19.6, "asymmetry": 0.05}, "Cl1": {"Vzz_1e21_V_per_m2": -2.37, "asymmetry": 0.2, "Vzz_axis": "at 62° to its shortest bond (to Te)", "isotope": "35Cl", "quadrupole_coupling_size_MHz": 4.69, "highest_NQR_line_MHz": 2.36}, "Cl2": {"Vzz_1e21_V_per_m2": 26.3, "asymmetry": 0.02, "Vzz_axis": "towards a neighbouring Te", "isotope": "35Cl", "quadrupole_coupling_size_MHz": 52.0, "highest_NQR_line_MHz": 26.0}, "Cl3": {"Vzz_1e21_V_per_m2": 26.8, "asymmetry": 0.0, "Vzz_axis": "towards a neighbouring Te", "isotope": "35Cl", "quadrupole_coupling_size_MHz": 52.9, "highest_NQR_line_MHz": 26.4}, "Cl4": {"Vzz_1e21_V_per_m2": 27.0, "asymmetry": 0.01, "Vzz_axis": "towards a neighbouring Te", "isotope": "35Cl", "quadrupole_coupling_size_MHz": 53.4, "highest_NQR_line_MHz": 26.7}, "Cl5": {"Vzz_1e21_V_per_m2": -1.61, "asymmetry": 0.71, "Vzz_axis": "at 65° to its shortest bond (to Te)", "isotope": "35Cl", "quadrupole_coupling_size_MHz": 3.19, "highest_NQR_line_MHz": 1.72}, "Cl6": {"Vzz_1e21_V_per_m2": 26.2, "asymmetry": 0.01, "Vzz_axis": "towards a neighbouring Te", "isotope": "35Cl", "quadrupole_coupling_size_MHz": 51.8, "highest_NQR_line_MHz": 25.9}, "Cl7": {"Vzz_1e21_V_per_m2": 26.6, "asymmetry": 0.02, "Vzz_axis": "towards a neighbouring Te", "isotope": "35Cl", "quadrupole_coupling_size_MHz": 52.5, "highest_NQR_line_MHz": 26.2}, "Cl8": {"Vzz_1e21_V_per_m2": 26.2, "asymmetry": 0.01, "Vzz_axis": "towards a neighbouring Te", "isotope": "35Cl", "quadrupole_coupling_size_MHz": 51.8, "highest_NQR_line_MHz": 25.9}}}, "structure": {"cell": {"a": 16.757, "b": 10.417, "c": 14.973, "beta": 116.8}, "sites": [["Te", "8f", 0.0011, 0.2309, 0.3925], ["Te", "8f", 0.1435, 0.4773, 0.821], ["Cl", "8f", 0.0002, 0.4899, 0.8804], ["Cl", "8f", -0.0002, 0.0065, 0.3769], ["Cl", "8f", 0.1131, 0.2412, 0.0583], ["Cl", "8f", 0.1183, 0.2388, 0.5549], ["Cl", "8f", 0.1346, 0.244, 0.3179], ["Cl", "8f", 0.133, 0.2517, 0.8124], ["Cl", "8f", 0.2468, 0.4917, 0.7557], ["Cl", "8f", 0.2484, 0.4828, 0.9906]], "relaxed_in": "r²SCAN+rVV10", "starting_structure": "a measured one from the Crystallography Open Database"}, "ground_state": {"method": "r²SCAN+rVV10", "program": "dft", "energy_above_hull_meV_per_atom": 0, "magnetic_order": "none"}, "notes_on_the_results": {"notes": ["By Löwdin's projections, Cl3's p orbital along the axis of Vzz holds 1.45 electrons, and the two across it 1.93 each on average; Cl4's p orbital along the axis of Vzz holds 1.45 electrons, and the two across it 1.93 each on average; Cl7's p orbital along the axis of Vzz holds 1.45 electrons, and the two across it 1.93 each on average. These counts move charge from anions to cations, so they compare only between sites with like neighbours, and to about 0.03 electron. In our tests such counts followed large changes of a gradient, but not always those of about 10%.", "The remaining notes are on the crystal's structure and ground state.", "The ground state's band edges weren't searched for again with spin–orbit coupling, so its gap with that may be too wide."]}, "run_times": {"this_property": ["r²SCAN+rVV10 single point with electric field gradients (40 atoms, 45 k-points): 44 s on 16 vCPUs (Intel Xeon).", "r²SCAN+rVV10 single point (40 atoms, 45 k-points): 29 s on 16 vCPUs (AMD EPYC).", "Together these used 19 vCPU-minutes."]}}